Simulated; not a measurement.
{"formula": "CdNi(TeO3)2", "space_group": "P1", "property": "orbital make-up of the electronic states", "method": {"name": "r²SCAN+U (U = 2.4 eV on Ni), with Löwdin's projections of the states", "program": "our DFT code", "known_error": "In our tests on eleven compounds of Cr to Ni, VASP's U, which acts on other orbitals than our DFT code's, gave the d states 1 to 9 points more of the valence edge, in one made the lowest empty state another band's, and moved the d states' centre up by up to 0.4 eV and the anion's p down by up to 0.6 in the five where those were compared, while another choice of orbitals often changes a share by 10 to 60% of itself."}, "notes": ["Our DFT code projects the states on free atoms' orbitals, made orthogonal by Löwdin's method, and our own script averages over energy, so counts and shares are approximate.", "A shell's centre is the mean energy of the middle 80% of its filled states, over all its element's atoms, and its marks are the means around their 10% and 90% points. Its count includes its share of the bonds, so a formally empty shell has one too.", "What a shell has below the lowest energy that is counted, as in the 2s bands of N, O and F, is left out, so its count can be short.", "In our tests against measurement (in arXiv:1505.05245 and arXiv:2007.11150), r²SCAN put the d states of Zn and Cd 1.6 to 3.2 eV too high.", "Energies are from the valence-band top, and states are counted down to −12 eV, or −17 for Cd 4d and Te 5s. A shell may have gaps between its marks, so its centre is a mean and needn't be a level. Weight in a distant band can pull a mark far out, and the centre too.", "The U lowers the filled states of the shell that it acts on and raises the empty ones, so these figures depend on its size.", "The shares of the highest filled and the lowest empty state are means over any states that are degenerate with them. Those within 0.3 eV can differ, since a flatter band nearby can outweigh that state.", "The rest of the states lies in shells that aren't named, such as most elements' outer s, or in no orbital, as between the atoms. Most metals' empty p shells aren't projected on, so their neighbours' counts and shares take in part of that weight.", "These states are calculated without spin–orbit coupling, which would split Te 5p.", "The remaining notes are on the crystal's structure and ground state.", "In our tests on oxides of divalent Mn or Ni, the gap in r²SCAN with a U was mostly too narrow, by up to 1.8 eV.", "r²SCAN+U can choose the wrong magnetic order, or give one to a crystal that really has none."], "structure": {"cell": {"a": 5.268, "b": 5.612, "c": 5.929, "alpha": 118.39, "beta": 91.36, "gamma": 112.64}, "sites": [["Cd", "1a", 0, 0, 0], ["Ni", "1a", 0.5722, 0.1037, 0.5757], ["Te", "1a", 0.2328, 0.4571, 0.6608], ["Te", "1a", 0.7145, 0.4746, 0.1948], ["O", "1a", 0.2225, 0.0902, 0.3931], ["O", "1a", 0.4296, 0.1011, 0.9095], ["O", "1a", 0.4712, 0.6315, 0.3813], ["O", "1a", 0.6136, 0.5568, 0.8341], ["O", "1a", 0.7909, 0.2498, 0.3393], ["O", "1a", 0.9647, 0.2389, 0.7982]], "relaxed_in": "r²SCAN+U (U = 2.4 eV on Ni)", "starting_structure": "a calculated one from the Alexandria database"}, "values": {"filled_shells": {"Cd 4d": {"electrons_per_atom": 9.9, "centre_eV": -7.41, "lower_mark_eV": -7.7, "upper_mark_eV": -5.7}, "Ni 3d": {"electrons_per_atom": 8.2, "centre_eV": -3.13, "lower_mark_eV": -5.5, "upper_mark_eV": -1.4}, "Te 5s": {"electrons_per_atom": 1.4, "centre_eV": -8.55, "lower_mark_eV": -10.9, "upper_mark_eV": -0.9}, "Te 5p": {"electrons_per_atom": 1.9, "centre_eV": -4.68, "lower_mark_eV": -7.0, "upper_mark_eV": -1.2}, "O 2p": {"electrons_per_atom": 5.1, "centre_eV": -3.24, "lower_mark_eV": -6.6, "upper_mark_eV": -1.0}}, "shares_within_0.3_eV_of_the_valence_band_top_percent": {"O 2p": 68, "Te 5s": 12, "Te 5p": 12, "Ni 3d": 5, "Cd 4d": 1, "the rest": 3}, "shares_within_0.3_eV_of_the_conduction_band_bottom_percent": {"Ni 3d": 39, "Te 5p": 24, "O 2p": 12, "Te 5s": 1, "the rest": 23}, "shares_of_the_highest_filled_state_percent": {"O 2p": 72, "Te 5s": 12, "Te 5p": 10, "Ni 3d": 3, "Cd 4d": 1, "the rest": 2}, "shares_of_the_lowest_empty_state_percent": {"Ni 3d": 47, "Te 5p": 19, "O 2p": 9, "Te 5s": 1, "the rest": 24}}, "ground_state": {"method": "r²SCAN+U", "program": "our DFT code", "energy_above_hull_meV_per_atom": 96, "magnetic_order": "antiferromagnetic"}, "run_times": {"this_property": ["Our DFT code, r²SCAN+U single point with density of states (20 atoms, 75 k-points, 847-point k-mesh for the density of states, spin-polarised): 9.5 min on 16 vCPUs (Intel Xeon)."]}}